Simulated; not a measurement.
{"formula": "La2CuTiO6", "space_group": "P2_1/c", "property": "lattice thermal conductivity", "of": {"temperature_K": 300}, "method": {"name": "harmonic phonons by finite displacements in r²SCAN", "program": "Our DFT code for the forces and phonopy 4.13 for the interpolation, with our own scripts for the force constants and sums", "known_error": "In our tests of r²SCAN, 11 of 136 crystals with a measured structure had an imaginary mode, and in 7 crystals whose lowest mode was at 20i to 73i cm⁻¹, VASP's lay within 9 cm⁻¹ of it."}, "notes": ["Its magnetic state has less symmetry than its space group, as has any distortion that comes with it, which can split modes, and where it makes two kinds of one named point, the softer is listed.", "Wavevectors q are in the reciprocal axes of the conventional cell.", "The remaining notes are on the crystal's structure and ground state.", "r²SCAN can choose the wrong magnetic order, or give one to a crystal that really has none."], "caution": "The crystal's structure or ground state is in some doubt; see the notes after the results.", "values": {"conductivity_W_per_m_K": null}, "structure": {"cell": {"a": 5.614, "b": 5.741, "c": 9.453, "beta": 126.06}, "sites": [["La", "4e", 0.257, 0.0464, 0.7497], ["Cu", "2a", 0, 0, 0], ["Ti", "2d", 0.5, 0, 0.5], ["O", "4e", 0.1703, 0.0212, 0.2482], ["O", "4e", 0.262, 0.6917, 0.0413], ["O", "4e", 0.3492, 0.2199, 0.0423]], "relaxed_in": "r²SCAN", "starting_structure": "a calculated one from the Materials Project"}, "ground_state": {"method": "r²SCAN", "program": "our DFT code", "energy_above_hull_meV_per_atom": 29, "magnetic_order": "antiferromagnetic"}, "notes_on_the_results": {"notes": ["No conductivity was calculated, since the Boltzmann equation needs every phonon to be real.", "There are imaginary modes at 4 of the 8 wavevectors that were calculated. The lowest calculated mode is 147i cm⁻¹ at q = (1/2, 0, 0). It has 96% of its kinetic energy on O, and moves the atoms mostly along b. O moves furthest. So the crystal would distort at 0 K, unless zero-point motion prevents it. Heat can make such a structure stable, which harmonic phonons can't show.", "The remaining notes are on the crystal's structure and ground state.", "In rougher runs, whose k-points may differ, another magnetic order lies only 0.2 meV per Cu above the one that is given, and has a gap in r²SCAN that is about 0.3 eV wider.", "Without a U, the gap in r²SCAN of a compound with moments on an open d shell can be several times too narrow."]}, "run_times": {"this_property": ["Our DFT code, r²SCAN single point, 271 runs (spin-polarised): from 64 s (40 atoms, 128 k-points) to 8.3 min (80 atoms, 64 k-points) on 16 vCPUs, summing to 12 h.", "Our DFT code, PBEsol+U single point, 2 runs (40 atoms, 18 k-points, spin-polarised): 30 to 43 s each on 4 vCPUs (AMD EPYC).", "Our DFT code, PBEsol+U single point (40 atoms, 80 k-points, spin-polarised): 42 s on 16 vCPUs (AMD EPYC).", "Our DFT code, PBEsol+U search for the lowest filling of the orbitals (40 atoms, 9 k-points, spin-polarised, light settings): 3.6 min on 4 vCPUs (AMD EPYC).", "Our DFT code, PBEsol+U relaxation (40 atoms, 18 k-points, spin-polarised, 8 steps): 38 s on 16 vCPUs (AMD EPYC).", "Our DFT code, PBEsol+U single point with band energies, 3 runs (40 atoms, 80 k-points, spin-polarised): from 42 s (bands at 15 k-points) to 76 s (bands at 38 k-points) on 16 vCPUs (AMD EPYC), summing to 3.2 min.", "Our DFT code, PBEsol+U DFPT permittivity and Born charges with their ground state (40 atoms, 32 k-points, further k-points of its own for the field's response, spin-polarised): 2.1 min on 16 vCPUs (AMD EPYC).", "phonopy, phonon spectrum and thermal properties from given force constants (20 atoms): 6 s on 4 vCPUs (AMD EPYC).", "phonopy, phonon density of states from given force constants (20 atoms): 3 s on 4 vCPUs (AMD EPYC).", "Together these used 195 vCPU-hours."]}}